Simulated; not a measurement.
{"formula": "CoFe3Sb2(PO4)6", "space_group": "R3", "property": "Bader charges", "method": {"name": "r²SCAN+U (U = 2.3 eV on Co and 2.5 eV on Fe), with Bader's analysis of the density", "program": "our DFT code", "known_error": "In our tests on over 100 crystals, our DFT code's and VASP's mean charges of an element differed by 0.01 e in the median, and by about 0.3 e at most, in perchlorates, where our DFT code's match a calculation with all the electrons."}, "notes": ["Sites are numbered by element in the order of the structure's list, and are given only where an element's atoms differ by 0.05 e or more.", "A Bader charge is not an oxidation state: in a salt it's usually smaller, and in an alloy it also counts how the atoms share the space.", "Our own script averages the atoms' charges, and gives any maximum of the density on a bond between two like atoms of a non-metal or metalloid to those atoms.", "The values leave out spin–orbit coupling.", "The remaining notes are on the crystal's structure and ground state.", "In our tests on oxides, the gap in r²SCAN with a U missed measured ones by 0.5 eV on average, and was about as often too wide as too narrow.", "r²SCAN+U can choose the wrong magnetic order, or give one to a crystal that really has none."], "caution": "The crystal's structure or ground state is in some doubt; see the notes after the results.", "values": {"mean_charges_e": {"Co": 1.83, "Fe": 2.08, "Sb": 2.1, "P": 3.89, "O": -1.48}, "charges_of_unlike_sites_e": {"Fe1": 2.11, "Fe2": 2.03, "Fe3": 2.11, "O1": -1.43, "O2": -1.48, "O3": -1.51, "O4": -1.51, "O5": -1.52, "O6": -1.52, "O7": -1.46, "O8": -1.45}, "mean_basin_volumes_Å3": {"Co": 8.0, "Fe": 7.6, "Sb": 20.6, "P": 2.9, "O": 15.7}}, "structure": {"cell": {"a": 8.559, "c": 22.324}, "sites": [["Co", "3a", 0, 0, 0.0129], ["Fe", "3a", 0, 0, 0.207], ["Fe", "3a", 0, 0, 0.5097], ["Fe", "3a", 0, 0, 0.7075], ["Sb", "3a", 0, 0, 0.3716], ["Sb", "3a", 0, 0, 0.8775], ["P", "9b", 0.0016, 0.2906, 0.1025], ["P", "9b", -0.0008, 0.7081, 0.6033], ["O", "9b", 0.0422, 0.2174, 0.0453], ["O", "9b", 0.0221, 0.8137, 0.5457], ["O", "9b", -0.0047, 0.816, 0.2652], ["O", "9b", 0.0377, 0.1989, 0.7649], ["O", "9b", 0.149, 0.6894, 0.3261], ["O", "9b", 0.1338, 0.4747, 0.8261], ["O", "9b", 0.1653, 0.4937, 0.1038], ["O", "9b", 0.1864, 0.7091, 0.6074]], "relaxed_in": "r²SCAN+U (U = 2.3 eV on Co and 2.5 eV on Fe)", "starting_structure": "a calculated one from the Materials Project"}, "ground_state": {"method": "r²SCAN+U", "program": "our DFT code", "energy_above_hull_meV_per_atom": 73, "magnetic_order": "ferrimagnetic", "kind_of_order_is_decided_in_this_method": false}, "notes_on_the_results": {"notes": ["The remaining notes are on the crystal's structure and ground state.", "The crystal's relaxation moved far from the starting structure."]}, "run_times": {"this_property": ["Our DFT code, r²SCAN+U single point with Bader charges (36 atoms, 98 k-points, spin-polarised): 80 s on 16 vCPUs (AMD EPYC)."]}}